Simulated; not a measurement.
{"material": "Hf0.5Zr0.5O2 with Sc on 12.5% of the cation sites and Ta on 12.5% of the cation sites, stress-free", "series": ["Hf0.5Zr0.5O2 with 4 X on cation sites and 4 Ta on cation sites, in a cell of 32 formula units, stress-free: the element X changes", "Hf0.5Zr0.5O2 with n Sc on cation sites and n Ta on cation sites, in a cell of 32 formula units, stress-free: the number n changes", "Fluorite oxides with 4 Sc on cation sites and 4 Ta on cation sites, in a cell of 32 formula units, stress-free: the host changes"], "method": "Plane-wave PAW DFT in our DFT code, with static nuclei, in a neutral periodic cell of 32 formula units, Hf12Zr12Sc4Ta4O64. Structures were searched with the learned potential PET-MAD, which also proposed the steps, and relaxed on r²SCAN+rVV10's forces at the k-point (¼, ¼, ¼). Values in r²SCAN, PBEsol and LDA are each relaxed again in that functional, on its own lattice, and HSE06's are single points on the r²SCAN+rVV10 structures. Energies, gaps and charges are taken on four k-points that include Γ, after a search for lower electronic states, which also tries spin in the main method, and in the others if the gap is narrow. A gap is between the last filled and the first empty level there, a defect's included. The smooth cutoff is centred at 570 eV, or 510 eV in HSE06. The cell's edges are free and its angles held. The polar phase's long axis is a, its polar and spacer layers alternate along b, and its polar axis is c. Space groups are those of the pure oxides. The starting state was tested for a plateau by relaxing its atoms further, towards 0.001 eV/Å, and then its cell if they moved, and any fall of over 0.5 meV per formula unit was kept. The reversed states and any minimum on a route weren't tested so. The cations are in one fixed quasi-random arrangement. Coordinations are Hoppe's effective ones, with their weighted bond lengths. The dopants' and vacancies' sites aren't searched again in the reversed state, so it can differ in energy. Uniform reversal is a climbing elastic band on which the rows of anions along c are held in step, as is the ions' net shift along a and b. The atoms are otherwise free. A barrier is its top over the starting state. That top wasn't tested for a second unstable direction, so a lower way may lie beside it. The polarisation is half the charge that a reversal moves along c, by Berry phases. Those phases, and the images' and the reversed state's energies, are at (¼, ¼, ¼). The steepest slope is the field along c at which the band's own path would run downhill throughout. Nothing is relaxed in a field, so it only estimates the intrinsic coercive field. Real films switch by nuclei and moving walls, at lower fields. The free path holds no atoms, and its barrier depends on the cell's size. It was searched with PET-MAD, on which its way between the saddles rests. The other methods have only the saddle that is highest in the main one.", "known_errors": ["The checks against measurements give mean differences, for r²SCAN+rVV10 unless another method is named. Our marks were set beforehand. A value's is in brackets, and changes between compositions or stresses have to be within 50% of their size, with 80% going the right way.", "The polarisation by the tetragonal route, against spontaneous ones inferred from Y-doped HfO2 films: 12% off on 3 values (mark 20%). This met our marks.", "That polarisation, against √3 times the remanent one of (111) HfO2 films with Ce, Y or Zr: 2.1 times as large on 5 values (mark 20%); the changes are 46% off; 2 of 2 go the right way. This missed our marks. A remanent value counts only the part of a film that is polar and switches.", "The steepest slope of a uniform reversal's energy against its polarisation, on the route where it's least, against the coercive fields along c of (111) HfO2 films with Ce, Y or Zr: 7.7 times as large on 5 values (mark 50%). This missed our marks. Films switch by nuclei and moving walls.", "Barriers have no measured values. Other dopants weren't checked, nor the effects of vacancies or strain.", "VASP's r²SCAN+rVV10 differs by 4% on 22 barriers (of 74 meV per formula unit on average).", "In undoped crystals, on 24 barriers (of 106 meV per formula unit on average), the differences from the RPA are 5% for r²SCAN+rVV10, 7% for r²SCAN, 5% for PBEsol, 9% for LDA and 12% for HSE06.", "The free path is searched twice, the second time harder, and the lower sound one is kept. ", "Our DFT code warns that the Berry phases' mesh is coarse, but 2×2×4 k-points changed 15 polarisations by 0.3% at most.", "Another quasi-random arrangement of the dopants changed 48 uniform barriers by 11% on average, and 37 meV per formula unit at most."], "doubts": ["Some of these results are doubtful; see the notes after them."], "starting_state": {"r²SCAN+rVV10": {"a_b_c_A": [5.229, 5.01, 5.041], "volume_per_cation_site_A3": 33.02, "by_element": {"Sc": {"coordination": 6.6, "bond_A": 2.153, "bader_charge_e": 2.13}, "Hf": {"coordination": 6.7, "bond_A": 2.129, "bader_charge_e": 2.73}, "Zr": {"coordination": 6.7, "bond_A": 2.14, "bader_charge_e": 2.69}, "Ta": {"coordination": 6.6, "bond_A": 2.042, "bader_charge_e": 3.04}, "O": {"coordination": 3.4, "bond_A": 2.121, "bader_charge_e": -1.34}}, "mean_anion_shifts_from_fluorite_A": {"tetragonal_along_a": 0.357, "polar_along_c": 0.285, "antipolar_along_c": 0.286}}, "gap_eV": {"r²SCAN+rVV10": 4.09, "HSE06": 5.21}}, "uniform_reversal": {"by the tetragonal structure": {"motion": "The threefold oxygens go back through their fluorite sites, and the same layers end polar.", "barrier_meV_per_formula_unit": {"r²SCAN+rVV10": 66.6, "r²SCAN": 63.8, "PBEsol": 64.1, "LDA": 64.1, "HSE06": 63.2}, "polarisation_uC_per_cm2": {"r²SCAN+rVV10": 54.3, "r²SCAN": 52.2, "PBEsol": 55.0, "LDA": 57.5}, "steepest_slope_as_a_field_there_and_back_MV_per_cm": {"r²SCAN+rVV10": [15.2, 14.3], "r²SCAN": [14.3, 13.2], "PBEsol": [15.1, 14.3], "LDA": [15.4, 14.6]}, "reversed_state's_energy_meV_per_formula_unit": {"r²SCAN+rVV10": -1.3, "r²SCAN": -1.2, "PBEsol": -1.0, "LDA": -1.3}, "r²SCAN+rVV10": {"band": "It began as a straight one by the undistorted tetragonal structure, since a band by way of the relaxed tetragonal minimum was higher.", "anions'_mean_travel_against_the_cations_A": 0.569, "effective_charge_of_an_anion_over_that_travel_e": -1.97, "images": {"charge_switched_uC_per_cm2": [0.0, 7.4, 14.5, 21.5, 28.5, 35.9, 52.6, 69.6, 78.0, 86.3, 93.9, 101.1, 108.6], "energy_meV_per_formula_unit": [0.0, 8.2, 27.7, 49.0, 62.6, 66.7, 61.3, 64.2, 61.1, 47.4, 26.1, 7.0, -1.3], "largest_force_left_eV_per_A": 0.04}}, "top": {"r²SCAN+rVV10": {"a_b_c_A": [5.209, 5.053, 5.044], "volume_per_cation_site_A3": 33.19, "by_element": {"Sc": {"coordination": 6.3, "bond_A": 2.153, "bader_charge_e": 2.14}, "Hf": {"coordination": 6.3, "bond_A": 2.122, "bader_charge_e": 2.73}, "Zr": {"coordination": 6.5, "bond_A": 2.139, "bader_charge_e": 2.7}, "Ta": {"coordination": 5.2, "bond_A": 1.979, "bader_charge_e": 3.02}, "O": {"coordination": 3.1, "bond_A": 2.109, "bader_charge_e": -1.34}}, "mean_anion_shifts_from_fluorite_A": {"tetragonal_along_a": 0.302, "polar_along_c": 0.089, "antipolar_along_c": 0.067}}, "gap_eV": {"r²SCAN+rVV10": 4.2, "HSE06": 5.35}}}, "with the layers changing roles": {"motion": "The spacer layers turn polar as the polar ones turn into spacers. Halfway is the Pbcn structure, or the tetragonal one where the antipolar shift vanishes.", "barrier_meV_per_formula_unit": {"r²SCAN+rVV10": 76.7, "r²SCAN": 51.8, "PBEsol": 77.6, "LDA": 121.1, "HSE06": 39.8}, "HSE06_along_the_band": {"about": "The r²SCAN+rVV10 top is image 8, where the start is 0. HSE06 was run on each inner image whose r²SCAN+rVV10 energy over the start is positive and exceeds 80% of HSE06's at that top, and its highest counts as its top. Its own path wasn't relaxed.", "energy_by_image_meV_per_formula_unit": {"2": 22.9, "3": 31.6, "4": 25.4, "5": 1.8, "6": -16.3, "7": 6.0, "8": 35.1, "9": 39.8, "10": 28.5}}, "another_way": "In r²SCAN+rVV10 this band keeps an antipolar shift halfway, as the Pbcn structure does. A second band to the same state, begun by the tetragonal structure, has a barrier of 66.6 meV per formula unit. So this route's other values aren't for the lowest way to that state.", "polarisation_uC_per_cm2": {"r²SCAN+rVV10": 54.3, "r²SCAN": 52.2, "PBEsol": 55.0, "LDA": 57.5}, "steepest_slope_as_a_field_there_and_back_MV_per_cm": {"r²SCAN+rVV10": [13.5, 14.0], "r²SCAN": [17.2, 13.2], "PBEsol": [13.5, 14.1], "LDA": [19.0, 18.0]}, "reversed_state's_energy_meV_per_formula_unit": {"r²SCAN+rVV10": 1.2, "r²SCAN": 1.5, "PBEsol": 1.3, "LDA": 1.0}, "antipolar_shift_near_halfway_A": {"r²SCAN+rVV10": 0.4, "r²SCAN": 0.4, "PBEsol": 0.39, "LDA": 0.37}, "r²SCAN+rVV10": {"anions'_mean_travel_against_the_cations_A": 0.571, "effective_charge_of_an_anion_over_that_travel_e": -1.96, "images": {"charge_switched_uC_per_cm2": [0.0, 10.3, 20.8, 30.3, 38.9, 47.7, 53.6, 58.7, 68.8, 76.9, 86.5, 97.9, 108.6], "energy_meV_per_formula_unit": [0.0, 13.8, 42.2, 63.4, 70.2, 62.2, 54.5, 65.2, 76.8, 69.9, 46.8, 15.3, 1.2], "largest_force_left_eV_per_A": 0.04}}, "top": {"r²SCAN+rVV10": {"a_b_c_A": [5.492, 4.993, 5.107], "volume_per_cation_site_A3": 35.01, "by_element": {"Sc": {"coordination": 5.8, "bond_A": 2.116, "bader_charge_e": 2.14}, "Hf": {"coordination": 5.7, "bond_A": 2.082, "bader_charge_e": 2.73}, "Zr": {"coordination": 5.8, "bond_A": 2.098, "bader_charge_e": 2.7}, "Ta": {"coordination": 5.6, "bond_A": 1.985, "bader_charge_e": 3.04}, "O": {"coordination": 2.8, "bond_A": 2.076, "bader_charge_e": -1.34}}, "mean_anion_shifts_from_fluorite_A": {"tetragonal_along_a": 0.479, "polar_along_c": -0.09, "antipolar_along_c": 0.305}}, "gap_eV": {"r²SCAN+rVV10": 4.5, "HSE06": 5.64}}}, "across the cation planes": {"motion": "The threefold oxygens go on through a plane of cations, by the Pbcm structure. That moves charge the opposite way to the other two routes.", "barrier_meV_per_formula_unit": {"r²SCAN+rVV10": 141.1, "r²SCAN": 152.5, "PBEsol": 142.0, "LDA": 139.5, "HSE06": 170.1}, "polarisation_uC_per_cm2": {"r²SCAN+rVV10": 67.9, "r²SCAN": 69.3, "PBEsol": 67.5, "LDA": 67.0}, "steepest_slope_as_a_field_there_and_back_MV_per_cm": {"r²SCAN+rVV10": [17.0, 16.2], "r²SCAN": [17.8, 17.0], "PBEsol": [17.7, 16.7], "LDA": [17.8, 17.0]}, "reversed_state's_energy_meV_per_formula_unit": {"r²SCAN+rVV10": 0.6, "r²SCAN": 0.8, "PBEsol": 0.6, "LDA": 0.3}, "r²SCAN+rVV10": {"anions'_mean_travel_against_the_cations_A": 0.691, "effective_charge_of_an_anion_over_that_travel_e": -2.03, "images": {"charge_switched_uC_per_cm2": [0.0, 8.7, 19.9, 33.4, 49.1, 67.8, 85.2, 101.5, 115.5, 127.0, 135.8], "energy_meV_per_formula_unit": [0.0, 9.4, 40.5, 86.9, 125.8, 141.0, 126.8, 87.7, 41.7, 10.0, 0.6], "largest_force_left_eV_per_A": 0.03}}, "top": {"r²SCAN+rVV10": {"a_b_c_A": [5.248, 4.952, 4.974], "volume_per_cation_site_A3": 32.31, "by_element": {"Sc": {"coordination": 5.8, "bond_A": 2.116, "bader_charge_e": 2.12}, "Hf": {"coordination": 6.4, "bond_A": 2.125, "bader_charge_e": 2.72}, "Zr": {"coordination": 6.2, "bond_A": 2.126, "bader_charge_e": 2.68}, "Ta": {"coordination": 6.0, "bond_A": 2.012, "bader_charge_e": 3.01}, "O": {"coordination": 3.1, "bond_A": 2.094, "bader_charge_e": -1.33}}, "mean_anion_shifts_from_fluorite_A": {"tetragonal_along_a": 0.365, "polar_along_c": 0.619, "antipolar_along_c": 0.619}}, "gap_eV": {"r²SCAN+rVV10": 3.99, "HSE06": 5.05}}}}, "easiest_uniform_route": {"r²SCAN+rVV10": "by the tetragonal structure or with the layers changing roles (within 2 meV)", "r²SCAN": "with the layers changing roles", "note": "r²SCAN+rVV10 counts the second band with the layers changing roles. The other methods have only the first bands."}, "lowest_free_path_found": {"search": "PET-MAD relaxed 14 paths, towards 3 reversed states. The one that was kept, by its r²SCAN+rVV10 top, began as the route across the cation planes, taken by single rows of oxygen. It has 3 high summits in PET-MAD, of which r²SCAN+rVV10 refined 1. No path began from the second, lower band with the layers changing roles, which might have led to a lower one.", "barrier_meV_per_formula_unit": {"r²SCAN+rVV10": 40.1}, "PET-MAD": {"deepest_well_on_the_way_under_both_polar_states_meV_per_formula_unit": 14}, "r²SCAN+rVV10": {"barrier_eV_per_cell": 1.28, "barrier_over_the_lowest_uniform_one": 0.6, "rows_of_oxygen_at_the_top": {"under a fifth of the way": 7, "on their way": 1, "over four fifths of the way": 0}}, "top": {"r²SCAN+rVV10": {"a_b_c_A": [5.224, 4.992, 5.048], "volume_per_cation_site_A3": 32.91, "by_element": {"Sc": {"coordination": 6.4, "bond_A": 2.145, "bader_charge_e": 2.13}, "Hf": {"coordination": 6.7, "bond_A": 2.128, "bader_charge_e": 2.73}, "Zr": {"coordination": 6.8, "bond_A": 2.141, "bader_charge_e": 2.69}, "Ta": {"coordination": 6.4, "bond_A": 2.037, "bader_charge_e": 3.02}, "O": {"coordination": 3.3, "bond_A": 2.118, "bader_charge_e": -1.34}}, "mean_anion_shifts_from_fluorite_A": {"tetragonal_along_a": 0.352, "polar_along_c": 0.347, "antipolar_along_c": 0.354}}, "gap_eV": {"r²SCAN+rVV10": 4.06, "HSE06": 5.16}}}, "changes": {"from": "Hf0.5Zr0.5O2, stress-free", "the barrier to uniform reversal by the tetragonal structure, in meV per formula unit": {"r²SCAN+rVV10": 4.4, "r²SCAN": 2.7, "PBEsol": 4.9, "LDA": 7.2, "HSE06": 3.8, "methods_agree_on_the_sign": "yes"}, "the barrier to uniform reversal with the layers changing roles, in meV per formula unit": {"r²SCAN+rVV10": -21.6, "r²SCAN": -18.3, "PBEsol": -19.7, "LDA": -23.6, "HSE06": -14.5, "methods_agree_on_the_sign": "yes"}, "the barrier to uniform reversal across the cation planes, in meV per formula unit": {"r²SCAN+rVV10": -7.1, "r²SCAN": -9.3, "PBEsol": -10.4, "LDA": -8.8, "HSE06": -11.4, "methods_agree_on_the_sign": "yes"}, "the barrier on the lowest free path found, in meV per formula unit": {"r²SCAN+rVV10": -16.7, "methods_agree_on_the_sign": "yes among these, but there is no value in r²SCAN, PBEsol and LDA"}, "the polarisation that reverses by the tetragonal structure, in μC/cm²": {"r²SCAN+rVV10": 0.5, "r²SCAN": 0.2, "PBEsol": 0.5, "LDA": 0.8, "methods_agree_on_the_sign": "too close to tell"}, "the polarisation that reverses across the cation planes, in μC/cm²": {"r²SCAN+rVV10": 0.6, "r²SCAN": 0.8, "PBEsol": 0.5, "LDA": 0.3, "methods_agree_on_the_sign": "too close to tell"}}, "r²SCAN+rVV10_structure_at_the_top_by_the_tetragonal_structure": {"cell_A": [[10.419, 0.0, 0.0], [0.0, 10.106, 0.0], [0.0, 0.0, 10.088]], "fractional_positions": {"Sc": "0.0041 0.0004 0.0182; 0.4989 0.2504 0.2649; 0.5130 0.4893 0.5113; 0.7545 0.7624 0.0143", "Hf": "0.0041 0.0040 0.5133; 0.0033 0.2462 0.7688; 0.0039 0.5016 0.5153; 0.9951 0.7526 0.2609; 0.2627 0.2449 0.5079; 0.2523 0.7440 0.5073; 0.4929 0.2433 0.7579; 0.5016 0.5062 0.0118; 0.4995 0.7485 0.2633; 0.7535 0.0023 0.7743; 0.7531 0.2494 0.0122; 0.7548 0.2450 0.5160", "Zr": "0.9961 0.2451 0.2655; 0.9993 0.5021 0.0157; 0.9935 0.7549 0.7691; 0.2472 0.0038 0.2603; 0.2425 0.9989 0.7618; 0.2567 0.2412 0.0109; 0.2439 0.4968 0.7614; 0.2530 0.7527 0.0155; 0.5055 0.0053 0.0160; 0.5108 0.0023 0.5066; 0.7461 0.0059 0.2585; 0.7536 0.7454 0.5146", "Ta": "0.2435 0.5012 0.2620; 0.4839 0.7430 0.7593; 0.7376 0.5079 0.2566; 0.7516 0.5020 0.7635", "O": "0.1451 0.1322 0.1420; 0.1078 0.1331 0.3912; 0.1503 0.1303 0.6379; 0.1083 0.1287 0.8900; 0.0877 0.3900 0.1594; 0.1661 0.3896 0.3978; 0.0931 0.3825 0.6498; 0.1548 0.3810 0.9021; 0.1538 0.6249 0.1450; 0.0977 0.6299 0.3883; 0.1506 0.6277 0.6375; 0.0947 0.6302 0.8941; 0.1036 0.8769 0.1522; 0.1580 0.8874 0.4066; 0.0877 0.8877 0.6553; 0.1537 0.8796 0.9006; 0.3943 0.1312 0.1380; 0.3584 0.1085 0.3934; 0.3990 0.1111 0.6396; 0.3568 0.1145 0.8888; 0.3340 0.3827 0.1510; 0.4102 0.3576 0.4073; 0.3425 0.3572 0.6578; 0.4121 0.3635 0.9041; 0.3992 0.6263 0.1406; 0.3429 0.6111 0.3835; 0.4055 0.6145 0.6429; 0.3450 0.6184 0.8910; 0.3530 0.8775 0.1433; 0.4079 0.8555 0.4052; 0.3346 0.8511 0.6579; 0.4090 0.8613 0.8939; 0.6457 0.1308 0.1361; 0.6096 0.1372 0.3923; 0.6502 0.1115 0.6385; 0.6065 0.1486 0.8932; 0.5907 0.3930 0.1533; 0.6720 0.3901 0.3952; 0.6031 0.3653 0.6475; 0.6643 0.4062 0.9031; 0.6503 0.6310 0.1403; 0.6017 0.6306 0.3885; 0.6564 0.6136 0.6463; 0.5871 0.6458 0.8867; 0.5973 0.8842 0.1556; 0.6598 0.8864 0.4042; 0.5837 0.8576 0.6507; 0.6542 0.9009 0.9088; 0.8915 0.1321 0.1380; 0.8566 0.1098 0.3944; 0.9012 0.1304 0.6394; 0.8554 0.1291 0.8884; 0.8352 0.3797 0.1557; 0.9168 0.3513 0.4160; 0.8428 0.3786 0.6554; 0.9055 0.3691 0.9008; 0.8965 0.6222 0.1443; 0.8443 0.6036 0.3890; 0.9003 0.6237 0.6398; 0.8407 0.6192 0.8853; 0.8525 0.8732 0.1555; 0.9113 0.8525 0.4116; 0.8376 0.8714 0.6510; 0.9000 0.8738 0.8990"}}, "notes_on_the_results": {"doubts": ["r²SCAN+rVV10 found no saddle near the free path's top, which was only relaxed across PET-MAD's path, and wasn't relaxed in other functionals.", "The free path's top lies at 2.16 eV a cell in PET-MAD and 1.28 in r²SCAN+rVV10, where an atom has moved 0.88 Å from the path. So the search is a poor guide here, and it wasn't tested that this saddle still joins the two states."]}, "run_times": ["tighter r²SCAN+rVV10 relaxations of the phases in our DFT code, 15 runs (96 atoms): 64 to 177 s each on 8 vCPUs (AMD EPYC, Intel Xeon).", "one route's r²SCAN+rVV10 relaxations and elastic bands in our DFT code, with starts and steps from PET-MAD, 5 runs (96 atoms): 462 to 1,362 s each on 8 vCPUs (AMD EPYC, Intel Xeon).", "a search for paths with PET-MAD, and its r²SCAN+rVV10 saddles in our DFT code, 2 runs (96 atoms): 1,549 to 2,769 s each on 16 vCPUs (AMD EPYC, Intel Xeon).", "r²SCAN+rVV10 single points in our DFT code, with a search for lower electronic states and Bader charges (96 atoms): 1,291 s on 8 vCPUs (AMD EPYC).", "the phases, bands and saddle relaxed again in r²SCAN, in our DFT code, with steps from PET-MAD (96 atoms): 1,487 s on 8 vCPUs (AMD EPYC).", "tighter r²SCAN relaxations of the phases in our DFT code (96 atoms): 415 s on 8 vCPUs (AMD EPYC 9755).", "r²SCAN single points in our DFT code, with a search for lower electronic states (96 atoms): 1,135 s on 8 vCPUs (AMD EPYC 9755).", "the phases, bands and saddle relaxed again in PBEsol, in our DFT code, with steps from PET-MAD (96 atoms): 1,679 s on 8 vCPUs (AMD EPYC 9755).", "tighter PBEsol relaxations of the phases in our DFT code (96 atoms): 294 s on 8 vCPUs (AMD EPYC 9755).", "PBEsol single points in our DFT code, with a search for lower electronic states (96 atoms): 236 s on 8 vCPUs (AMD EPYC).", "the phases, bands and saddle relaxed again in LDA, in our DFT code, with steps from PET-MAD (96 atoms): 1,219 s on 8 vCPUs (AMD EPYC).", "tighter LDA relaxations of the phases in our DFT code (96 atoms): 271 s on 8 vCPUs (AMD EPYC 9755).", "LDA single points in our DFT code, with a search for lower electronic states (96 atoms): 234 s on 8 vCPUs (AMD EPYC 9755).", "HSE06 single points in our DFT code, with a search for lower electronic states, 2 runs (96 atoms): 78 s each on one H100.", "r²SCAN+rVV10 single points in our DFT code, with a search for lower electronic states and Berry phases (96 atoms): 1,695 s on 8 vCPUs (AMD EPYC).", "r²SCAN single points in our DFT code, with a search for lower electronic states and Berry phases (96 atoms): 2,839 s on 8 vCPUs (AMD EPYC 9755).", "PBEsol single points in our DFT code, with a search for lower electronic states and Berry phases (96 atoms): 444 s on 8 vCPUs (AMD EPYC).", "LDA single points in our DFT code, with a search for lower electronic states and Berry phases (96 atoms): 633 s on 8 vCPUs (AMD EPYC 9755).", "r²SCAN+rVV10 single points in our DFT code, with a search for lower electronic states, 3 runs (96 atoms): 128 to 170 s each on 16 vCPUs (AMD EPYC)."]}